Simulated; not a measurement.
{"formula": "Ba2Sr2Ga3", "space_group": "C2/m", "property": "plasma frequency and Fermi velocity", "method": {"name": "r²SCAN", "program": "The DFT code and BoltzTraP2 26.3.1", "known_error": "In our tests on 28 metals, its plasma frequencies missed the measured ones by 13% in the median and were mostly too high, most of all in the magnets Fe and FeSn, at 1.7 and 2.6 times the measured."}, "notes": ["BoltzTraP2 interpolated the bands from 637 irreducible k-points. The sums over the Fermi surface are at 300 K, without spin–orbit coupling. The plasma frequency is Drude's, unscreened. All electrons are taken to have one mean free path λ, which isn't calculated. Correlations that make electrons heavier are left out."], "structure": {"cell": {"a": 15.145, "b": 4.168, "c": 9.031, "beta": 117.33}, "sites": [["Ba", "4i", 0.3943, 0, 0.2012], ["Sr", "4i", 0.3366, 0, 0.7126], ["Ga", "2a", 0, 0, 0], ["Ga", "4i", 0.0802, 0, 0.4791]], "relaxed_in": "r²SCAN", "starting_structure": "a calculated one from the Alexandria database"}, "values": {"plasma_frequency_eV": 2.84, "rms_fermi_velocity_1e5_m_per_s": 4.38, "resistivity_times_mean_free_path_1e-16_ohm_m2": 28.9, "lowest_plasma_frequency_eV": 1.55, "highest_plasma_frequency_eV": 4.08, "resistivity_times_mean_free_path_along_best_axis_1e-16_ohm_m2": 14.7, "resistivity_times_mean_free_path_along_worst_axis_1e-16_ohm_m2": 82.9}, "ground_state": {"method": "r²SCAN", "program": "dft", "energy_above_hull_meV_per_atom": 90, "magnetic_order": "none"}, "notes_on_the_results": {"notes": ["The plasma frequency is 4.08 eV along b, 2.28 at 7° from c and 1.55 at 7° from the normal to the bc plane, with a root mean square of 2.84. On their own k-mesh, these sums have 0.58 states per eV and atom at the Fermi level.", "The resistivity times λ is 14.7 × 10⁻¹⁶ Ω m² along b, 41.8 at 9° from c and 82.9 at 9° from the normal to the bc plane, with a harmonic mean of 28.9."]}, "run_times": {"this_property": ["r²SCAN single point with band energies, 5 runs (7 atoms, 200 k-points): from 8 s (bands at 88 k-points) to 19 s (bands at 637 k-points) on 16 vCPUs (AMD EPYC), summing to 67 s.", "BoltzTraP2, band interpolation and Boltzmann transport, 3 runs (7 atoms, 6 bands): from 3 s (88 irreducible k-points) to 5 s (637 irreducible k-points) on 4 vCPUs (AMD EPYC), summing to 12 s.", "Together these used 19 vCPU-minutes."]}}